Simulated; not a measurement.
{"formula": "MoS2", "space_group": "P6_3/mmc", "property": "a dopant's or impurity's charge states, levels and formation energy", "of": {"defect": "K on Mo's site"}, "series": ["Guests on Mo's site in MoS2 (P6_3/mmc)", "K on Mo's site in different crystals"], "results": {"r²SCAN+rVV10": {"method": {"name": "r²SCAN+rVV10 supercell at one k-point, searched from several starting structures in PBEsol, corrected for its size, and set against HSE06's band edges, with the energies of the states that are stable or nearly so from a larger supercell of 114 atoms at four k-points", "program": "VASP 6.6.1 for the supercells and the alignment of the band edges, and our DFT code for the host's permittivities, gap in HSE06 and competing phases, with our own scripts for the search, the relaxations and the size correction", "known_error": "As it's run here, against 16 measured levels of s and p elements on a site (12 in Si or Ge), this method was 0.09 eV off on average, or 7% of the gap (34% at worst), where guessing mid-gap is 31% off. That passed our mark. It gave no value for 2 more. The tests of the method as it's run here weren't blind: the calculation, and our rules for which values count, were refined after results on those cases had been seen, though nothing was fitted to them. Formation energies were checked only for 8 interstitial 3d metals in Si, and were 0.43 eV (16%) from measured ones on average, and mostly too low.", "formation_energies": "They are VASP's, all lowered by 0.02 eV, which is our DFT code's difference from it on single points at a charge of −2, each with its own elements. That is because VASP's PAW files here are lighter."}, "values": {"host_band_gap_in_HSE06_eV": 1.48, "stable_charges": [0, -1, -2, -3], "further_charges_may_be_stable": true, "transition_levels": [{"charges": "0/-1", "above_valence_band_eV": 0.34, "below_conduction_band_eV": 1.14}, {"charges": "-1/-2", "above_valence_band_eV": 0.59, "below_conduction_band_eV": 0.89}, {"charges": "-2/-3", "above_valence_band_eV": 1.17, "below_conduction_band_eV": 0.3}], "formation_energy_with_fermi_level_at_valence_band_top_eV": {"0": 6.87, "-1": 7.21, "-2": 7.8, "-3": 8.97}, "formation_energy_with_fermi_level_in_mid_gap_eV": 6.32, "growth_for_these_energies": {"favours_the_defect": "most", "chemical_potentials_from_elements_at_0_K_eV": {"K": -2.29, "Mo": -2.79}, "in_equilibrium_with": ["solid K₂S₅ from the Materials Project", "solid K₂MoS₄ from the Materials Project"]}, "unpaired_electrons": {"0": 1, "-1": null, "-2": 1, "-3": 0}}, "bader_charges": {"method": "Bader's partition of r²SCAN+rVV10's density in our DFT code, on VASP's structures and spins, in units of e. They are usually much smaller than formal charges.", "by_the_cell's_charge": {"0": {"guest": 0.66, "atom_that_it_replaces": 1.32, "nearest_neighbours": [{"element": "S", "count": 6, "mean_charge": -0.63, "in_the_perfect_crystal": -0.66}]}, "−1": {"guest": 0.64, "atom_that_it_replaces": 1.32, "nearest_neighbours": [{"element": "S", "count": 6, "mean_charge": -0.67, "in_the_perfect_crystal": -0.66}]}, "−2": {"guest": 0.62, "atom_that_it_replaces": 1.32, "nearest_neighbours": [{"element": "Mo", "count": 2, "mean_charge": 1.33, "in_the_perfect_crystal": 1.32}, {"element": "S", "count": 6, "mean_charge": -0.72, "in_the_perfect_crystal": -0.66}]}, "−3": {"guest": 0.61, "atom_that_it_replaces": 1.32, "nearest_neighbours": [{"element": "Mo", "count": 4, "mean_charge": 1.3, "in_the_perfect_crystal": 1.32}, {"element": "S", "count": 6, "mean_charge": -0.75, "in_the_perfect_crystal": -0.66}]}}}, "second_code": {"method": "Our DFT code repeated the stable states in r²SCAN+rVV10 as single points on VASP's structures and spins, with its own PAW files and its own energies of the elements. It then searched each for a lower electronic state, with the spin free and the atoms held. The structures, the band edges, any change in a larger supercell and any hydrogen-like estimate are taken from the first calculation, so those aren't checked.", "levels_above_valence_band": {"(0/−1)": {"VASP_eV": 0.34, "dft_eV": 0.33, "difference_as_percent_of_the_gap": -0.6}, "(−1/−2)": {"VASP_eV": 0.59, "dft_eV": 0.57, "difference_as_percent_of_the_gap": -1.5}, "(−2/−3)": {"VASP_eV": 1.17, "dft_eV": 1.15, "difference_as_percent_of_the_gap": -1.4}}, "formation_energy_from_the_elements_in_mid_gap": {"VASP_eV": 6.83, "dft_eV": 6.81, "difference_as_percent": -0.3}, "search_by_charge": {"0": "It found no state more than 0.05 eV lower.", "−1": "It found no state more than 0.05 eV lower.", "−2": "It found no state more than 0.05 eV lower.", "−3": "It found no state more than 0.05 eV lower."}}, "g0w0": {"method": "Our DFT code ran G₀W₀ from r²SCAN, without spin–orbit coupling, on the host's own cell, with a k-mesh of 5×5×2, and on the defect's closed shells, with the supercell's 54 sites and one k-point. A closed shell's quasiparticle gives the level with the atoms held, and our own code corrects that for the cell's size, taking its charge as a point. It also adds the change that treating the layers as dielectric slabs makes to r²SCAN+rVV10's level in that cell. VASP's energy of the relaxation that follows is added where an electron leaves, and subtracted where one arrives. A level that takes several electrons at once is the mean of its steps. These levels weren't converged in the cell's size or checked against measurements, and a d or f level can depend strongly on the functional from which G₀W₀ starts.", "host's_gap_eV": 1.41, "levels": {"(0/−1)": {"r²SCAN+rVV10's_level_as_percent_of_HSE06's_gap": 23, "G₀W₀'s_level_above_its_valence_band_eV": 0.3, "as_percent_of_its_gap": 21, "steps": [{"from_charge": -1, "to_charge": 0, "G₀W₀'s_level_with_the_atoms_held_eV": 0.23, "r²SCAN+rVV10's_relaxation_energy_eV": 0.03, "change_in_a_larger_supercell_eV": 0.04}]}, "(−1/−2)": {"r²SCAN+rVV10's_level_as_percent_of_HSE06's_gap": 40, "G₀W₀'s_level_above_its_valence_band_eV": 0.54, "as_percent_of_its_gap": 38, "steps": [{"from_charge": -1, "to_charge": -2, "G₀W₀'s_level_with_the_atoms_held_eV": 0.83, "r²SCAN+rVV10's_relaxation_energy_eV": 0.16, "change_in_a_larger_supercell_eV": -0.13}]}, "(−2/−3)": {"r²SCAN+rVV10's_level_as_percent_of_HSE06's_gap": 79, "doubt": "Our DFT code warned of this quasiparticle, or it mixes several of r²SCAN's orbitals.", "G₀W₀'s_level_above_its_valence_band_eV": 1.25, "as_percent_of_its_gap": 89, "steps": [{"from_charge": -3, "to_charge": -2, "G₀W₀'s_level_with_the_atoms_held_eV": 1.35, "r²SCAN+rVV10's_relaxation_energy_eV": 0.05, "change_in_a_larger_supercell_eV": -0.15}]}}}}, "HSE06": {"method": {"name": "HSE06 supercell at one k-point, with the atoms relaxed from where r²SCAN+rVV10 left them after a search in PBEsol, and corrected for its size, with r²SCAN+rVV10's changes of energy in a larger supercell of 114 atoms at four k-points", "program": "Our DFT code, after the semilocal runs in VASP 6.6.1, with our own scripts for the search, the relaxations and the size correction", "known_error": "As it's run here, against 18 measured levels of s and p elements on a site (13 in Si or Ge), this method was 0.08 eV off on average, or 9% of the gap (36% at worst), and mostly too high, where guessing mid-gap is 32% off. That passed our mark. The tests of the method as it's run here weren't blind: the calculation, and our rules for which values count, were refined after results on those cases had been seen, though nothing was fitted to them."}, "values": {"host_band_gap_eV": 1.35, "stable_charges": [0, -1, -2, -3], "further_charges_may_be_stable": true, "transition_levels": [{"charges": "0/-1", "above_valence_band_eV": 0.2, "below_conduction_band_eV": 1.14}, {"charges": "-1/-2", "above_valence_band_eV": 0.41, "below_conduction_band_eV": 0.93}, {"charges": "-2/-3", "above_valence_band_eV": 1.05, "below_conduction_band_eV": 0.3}]}}, "DD-RSH-CAM": {"method": {"name": "DD-RSH-CAM supercell at one k-point, with the atoms relaxed from where r²SCAN+rVV10 left them after a search in PBEsol, and corrected for its size, with r²SCAN+rVV10's changes of energy in a larger supercell of 114 atoms at four k-points", "program": "Our DFT code, after the semilocal runs in VASP 6.6.1, with our own scripts for the search, the relaxations and the size correction", "known_error": "As it's run here, against 16 measured levels of s and p elements on a site (13 in Si or Ge), this method was 0.10 eV off on average, or 10% of the gap (42% at worst), and mostly too high, where guessing mid-gap is 31% off. That passed our mark. It gave no value for 2 more. The tests of the method as it's run here weren't blind: the calculation, and our rules for which values count, were refined after results on those cases had been seen, though nothing was fitted to them."}, "values": {"host_band_gap_eV": 1.38, "stable_charges": [0, -1, -2, -3], "further_charges_may_be_stable": true, "transition_levels": [{"charges": "0/-1", "above_valence_band_eV": 0.25, "below_conduction_band_eV": 1.13}, {"charges": "-1/-2", "above_valence_band_eV": 0.44, "below_conduction_band_eV": 0.94}, {"charges": "-2/-3", "above_valence_band_eV": 1.06, "below_conduction_band_eV": 0.31}]}}}, "formation_energy_from_the_elements_in_mid_gap": {"about": "The guest comes from its element at 0 K, and any atom that it replaces returns to its own, so no compound limits their chemical potentials. The Fermi level is in the middle of HSE06's gap, and each method has its own lowest charge there. The elements have r²SCAN's structures and magnetic orders in each method, but for weak moments and moves worth under 0.05 eV, and any change that r²SCAN found in a larger supercell is added in each. Unless it's noted otherwise, the r²SCAN and rev-vdW-DF2 values are VASP's, shifted by our DFT code's difference from it on single points in r²SCAN. The HSE06 value comes from the same code and supercells as its levels, with no dispersion forces. The rev-vdW-DF2 value comes from single points in VASP on r²SCAN's structures and spins, at each charge within 0.5 eV of the lowest in r²SCAN. HSE06's and rev-vdW-DF2's formation energies haven't been checked against measurements. HSE06's value rests on elemental Mo, and a hybrid is poorly suited to a metal with partly filled d bands.", "r²SCAN+rVV10": {"program": "VASP, shifted towards our DFT code", "charge": -2, "energy_eV": 6.81}, "HSE06": {"program": "our DFT code", "charge": -2, "energy_eV": 7.4, "by_charge_with_fermi_level_at_valence_band_top_eV": {"0": 8.13, "−1": 8.33, "−2": 8.75, "−3": 9.79}}, "rev-vdW-DF2": {"program": "VASP, shifted towards our DFT code", "charge": -2, "energy_eV": 6.49}, "agreement": {"on_the_sign": "they agree", "spread_eV": 0.91, "spread_as_percent_of_the_mean_size": 13}}, "explaining_quantities": {"about": "These are for the first supercell, and the charges that came out stable, except those whose energy is only an estimate. Each functional relaxes from the last one's structure, and stops once it's predicted to gain under 8 meV more (16 in r²SCAN, after its first step), so distances may be a few hundredths of an Å off its own minimum, or still the last one's. One k-point can split bonds that should be equal, by as much as 6% for a soft centre in a narrow gap, and so a splitting of that size doesn't show a real distortion. A guest's move off its site may be false too. Orbitals are Kohn–Sham ones at the supercell's one k-point, which misses the band edges, and count from that functional's own valence-band top with no correction for the cell's charge, so they aren't transition levels. The nearest atoms needn't all be bonded.", "host_band_edges_on_r²SCAN+rVV10's_structure_with_the_mean_potentials_aligned": {"r²SCAN+rVV10": {"valence_band_top_eV": 0.0, "conduction_band_bottom_eV": 1.02}, "HSE06": {"valence_band_top_eV": -0.29, "conduction_band_bottom_eV": 1.19}}, "host_static_permittivity_in_r²SCAN_principal_values": [5.8, 14.8, 14.8], "r²SCAN+rVV10": {"moments_and_shares": "within VASP's atomic spheres", "nearest_atoms_of_the_replaced_atom_Å": {"S": [2.4, 2.4, 2.4, 2.4, 2.4, 2.41]}, "by_charge": {"0": {"nearest_atoms_Å": {"S": [2.59, 2.59, 2.61, 2.85, 2.89, 2.9]}, "guest_off_its_site_Å": 0.6, "largest_move_of_a_host_atom_Å": 0.56, "the_cell's_moment_μB": 1, "moment_on_the_guest_μB": 0.01, "highest_filled_orbital": {"eV": -0.3, "percent_on_the_guest": 1}, "lowest_empty_orbital": {"eV": -0.02, "percent_on_the_guest": 2}}, "-1": {"is_settled": false, "nearest_atoms_Å": {"S": [2.61, 2.61, 2.62, 2.77, 2.8, 2.81], "Mo": [3.19, 3.2]}, "guest_off_its_site_Å": 0.41, "largest_move_of_a_host_atom_Å": 0.5, "the_cell's_moment_μB": 0, "highest_filled_orbital": {"eV": 0.01, "percent_on_the_guest": 2}, "lowest_empty_orbital": {"eV": 0.4, "percent_on_the_guest": 2}}, "-2": {"nearest_atoms_Å": {"S": [2.66, 2.67, 2.67, 2.67, 2.69, 2.69], "Mo": [3.21, 3.22, 3.25, 3.26, 3.26, 3.27]}, "guest_off_its_site_Å": 0.04, "largest_move_of_a_host_atom_Å": 0.33, "the_cell's_moment_μB": 1, "moment_on_the_guest_μB": 0.02, "highest_filled_orbital": {"eV": 0.4, "percent_on_the_guest": 3}, "lowest_empty_orbital": {"eV": 0.84, "percent_on_the_guest": 3}}, "-3": {"nearest_atoms_Å": {"S": [2.66, 2.66, 2.66, 2.66, 2.67, 2.67], "Mo": [3.22, 3.22, 3.24, 3.25, 3.25, 3.25]}, "guest_off_its_site_Å": 0.02, "largest_move_of_a_host_atom_Å": 0.29, "the_cell's_moment_μB": 0, "highest_filled_orbital": {"eV": 0.82, "percent_on_the_guest": 3}, "lowest_empty_orbital": {"eV": 1.11, "percent_on_the_guest": 0}}}}, "HSE06": {"moments_and_shares": "Hirshfeld's and Voronoi's, in our DFT code", "nearest_atoms_of_the_replaced_atom_Å": {"S": [2.39, 2.39, 2.39, 2.39, 2.39, 2.39]}, "by_charge": {"0": {"nearest_atoms_Å": {"S": [2.6, 2.6, 2.61, 2.83, 2.87, 2.89]}, "guest_off_its_site_Å": 0.59, "largest_move_of_a_host_atom_Å": 0.57, "the_cell's_moment_μB": 1, "moment_on_the_guest_μB": 0.02, "highest_filled_orbital": {"eV": -0.39, "percent_on_the_guest": 1}, "lowest_empty_orbital": {"eV": 0.31, "percent_on_the_guest": 2}}, "-1": {"nearest_atoms_Å": {"S": [2.62, 2.62, 2.62, 2.76, 2.8, 2.8], "Mo": [3.21, 3.21]}, "guest_off_its_site_Å": 0.4, "largest_move_of_a_host_atom_Å": 0.51, "the_cell's_moment_μB": 0, "highest_filled_orbital": {"eV": -0.02, "percent_on_the_guest": 3}, "lowest_empty_orbital": {"eV": 0.84, "percent_on_the_guest": 3}}, "-2": {"nearest_atoms_Å": {"S": [2.66, 2.67, 2.68, 2.68, 2.69, 2.69], "Mo": [3.22, 3.23, 3.25, 3.26, 3.27, 3.28]}, "guest_off_its_site_Å": 0.04, "largest_move_of_a_host_atom_Å": 0.35, "the_cell's_moment_μB": 1, "moment_on_the_guest_μB": 0.03, "highest_filled_orbital": {"eV": 0.42, "percent_on_the_guest": 3}, "lowest_empty_orbital": {"eV": 1.38, "percent_on_the_guest": 3}}, "-3": {"nearest_atoms_Å": {"S": [2.66, 2.66, 2.67, 2.67, 2.67, 2.67], "Mo": [3.23, 3.23, 3.24, 3.25, 3.25, 3.26]}, "guest_off_its_site_Å": 0.02, "largest_move_of_a_host_atom_Å": 0.3, "the_cell's_moment_μB": 0, "highest_filled_orbital": {"eV": 0.88, "percent_on_the_guest": 4}, "lowest_empty_orbital": {"eV": 1.43, "percent_on_the_guest": 0}}}}, "DD-RSH-CAM": {"moments_and_shares": "Hirshfeld's and Voronoi's, in our DFT code", "nearest_atoms_of_the_replaced_atom_Å": {"S": [2.39, 2.39, 2.39, 2.39, 2.39, 2.39]}, "by_charge": {"0": {"nearest_atoms_Å": {"S": [2.6, 2.6, 2.61, 2.84, 2.88, 2.9]}, "guest_off_its_site_Å": 0.59, "largest_move_of_a_host_atom_Å": 0.57, "the_cell's_moment_μB": 1, "moment_on_the_guest_μB": 0.02, "highest_filled_orbital": {"eV": -0.36, "percent_on_the_guest": 1}, "lowest_empty_orbital": {"eV": 0.36, "percent_on_the_guest": 2}}, "-1": {"nearest_atoms_Å": {"S": [2.62, 2.62, 2.62, 2.76, 2.8, 2.81], "Mo": [3.21, 3.21]}, "guest_off_its_site_Å": 0.4, "largest_move_of_a_host_atom_Å": 0.52, "the_cell's_moment_μB": 0, "highest_filled_orbital": {"eV": 0.0, "percent_on_the_guest": 3}, "lowest_empty_orbital": {"eV": 0.85, "percent_on_the_guest": 3}}, "-2": {"nearest_atoms_Å": {"S": [2.67, 2.67, 2.68, 2.68, 2.69, 2.69], "Mo": [3.22, 3.23, 3.25, 3.26, 3.27, 3.27]}, "guest_off_its_site_Å": 0.04, "largest_move_of_a_host_atom_Å": 0.35, "the_cell's_moment_μB": 1, "moment_on_the_guest_μB": 0.03, "highest_filled_orbital": {"eV": 0.4, "percent_on_the_guest": 4}, "lowest_empty_orbital": {"eV": 1.37, "percent_on_the_guest": 4}}, "-3": {"nearest_atoms_Å": {"S": [2.66, 2.66, 2.67, 2.67, 2.67, 2.67], "Mo": [3.23, 3.23, 3.24, 3.25, 3.25, 3.26]}, "guest_off_its_site_Å": 0.01, "largest_move_of_a_host_atom_Å": 0.3, "the_cell's_moment_μB": 0, "highest_filled_orbital": {"eV": 0.85, "percent_on_the_guest": 4}, "lowest_empty_orbital": {"eV": 1.45, "percent_on_the_guest": 0}}}}}, "structure": {"host": {"relaxed_in": "r²SCAN+rVV10", "relaxed_by": "our DFT code", "cell": {"a": 3.173, "c": 12.436}, "sites": [["Mo", "2c", "1/3", "2/3", 0.25], ["S", "4f", "1/3", "2/3", 0.6249]], "starting_structure": "a measured one from the Crystallography Open Database"}, "defect_in_r²SCAN+rVV10": {"supercell_vectors_Å": [[9.52, 0.0, 0.0], [4.76, 8.244, 0.0], [0.0, 0.0, 12.436]], "the_16_nearest_atoms_from_the_guest_by_charge_Å": {"0": [["S", -0.06, 2.34, -1.12], ["S", 1.98, -1.24, -1.12], ["S", -2.02, -1.19, -1.13], ["S", -1.64, -0.96, 2.13], ["S", 1.63, -1.01, 2.16], ["S", -0.05, 1.92, 2.17], ["Mo", 1.5, 2.81, 0.69], ["Mo", 3.19, -0.13, 0.69], ["Mo", -1.62, 2.81, 0.62], ["Mo", 1.62, -2.83, 0.61], ["Mo", -3.26, -0.1, 0.66], ["Mo", -1.69, -2.8, 0.64], ["S", 3.06, 1.75, -0.87], ["S", -3.2, 1.78, -0.89], ["S", -0.05, -3.7, -0.9], ["S", -0.04, -0.03, -4.06]], "-1, not settled": [["S", -0.11, 2.25, -1.32], ["S", 1.88, -1.24, -1.32], ["S", -1.97, -1.15, -1.31], ["S", -1.72, -1.0, 1.93], ["S", 1.67, -1.08, 1.98], ["S", -0.09, 1.98, 1.99], ["Mo", 1.43, 2.82, 0.46], ["Mo", 3.16, -0.18, 0.46], ["Mo", -1.69, 2.79, 0.38], ["Mo", 1.57, -2.88, 0.38], ["Mo", -3.3, -0.11, 0.41], ["Mo", -1.72, -2.82, 0.41], ["S", 2.97, 1.71, -1.08], ["S", -3.27, 1.76, -1.13], ["S", -0.1, -3.74, -1.13], ["S", 3.02, 1.74, 1.96]], "-2": [["S", -1.83, -1.06, -1.61], ["S", 1.82, -1.09, -1.62], ["S", -0.03, 2.12, -1.62], ["S", -1.8, -1.05, 1.67], ["S", 1.8, -1.08, 1.68], ["S", -0.03, 2.1, 1.69], ["Mo", 1.52, 2.83, 0.04], ["Mo", 3.21, -0.11, 0.04], ["Mo", -3.25, -0.08, 0.04], ["Mo", -1.6, 2.84, 0.04], ["Mo", -1.67, -2.8, 0.04], ["Mo", 1.65, -2.82, 0.03], ["S", 3.11, 1.79, -1.48], ["S", 3.11, 1.79, 1.56], ["S", -3.17, 1.79, -1.49], ["S", -3.17, 1.79, 1.56]], "-3": [["S", -1.8, -1.04, 1.66], ["S", -1.8, -1.03, -1.66], ["S", 1.82, -1.03, 1.64], ["S", 1.82, -1.03, -1.65], ["S", 0.01, 2.1, -1.64], ["S", 0.01, 2.1, 1.64], ["Mo", -3.22, -0.03, 0.0], ["Mo", -1.65, -2.77, 0.0], ["Mo", 3.24, -0.03, 0.0], ["Mo", 1.7, -2.76, 0.0], ["Mo", 1.59, 2.83, 0.0], ["Mo", -1.54, 2.86, 0.0], ["S", 0.02, -3.61, -1.53], ["S", 0.02, -3.61, 1.53], ["S", -3.13, 1.84, -1.53], ["S", -3.13, 1.83, 1.53]]}}}, "notes": {"on all the methods": ["Charges from +1 to −3 were calculated, in a supercell of 54 atoms whose images lie 9.5 Å apart. There, at one mean-value k-point, away from Γ, VASP relaxed 42 defect structures with PBEsol, and then, with r²SCAN+rVV10, the best at each charge that the defect held. A relaxation stops, often at its first step in the second functional, once it is predicted to gain under 4 meV more in the first or 8 meV in the second (16 after its first step), and that gain is counted. One that runs out of steps may have up to 50 meV left. The size correction (after Kumagai and Oba) uses a static permittivity of 5.8 to 14.8 by axis. That correction takes the crystal as uniform, and served for the search's comparisons of sites, structures and spins in PBEsol and r²SCAN+rVV10, and for relaxation energies. For the formation energies and levels it was then replaced, in each functional and supercell, by a like correction for a Gaussian charge in a stack of dielectric slabs, one for each layer, with 0.7 Å of vacuum between them and the same overall permittivities. That includes a dipole across the nearest gap between layers, whose size was matched to the far atoms' potentials. None of the tests against measurements used the slabs. Of the structures in PBEsol, 16 began from random distortions, at charges of 0, −1, −2 and −3. Where PBEsol left other forms near the best there, the lowest few were relaxed in r²SCAN+rVV10 too. That stage found no clearly lower state that is counted.", "No charge more negative than −3 was calculated, though it may reach one, so a level may be missing, and the formation energy too high.", "This K has five valence electrons fewer than the Mo that it replaces, so the defect could take electrons as far as a charge of −5, and may well have further acceptor levels.", "This K has no valence electron left to give once the defect's charge is −3, so at −1 the further holes are on the host's atoms.", "At a charge of 0, −1, −2 and −3 the larger supercell changed the energy by far more than is usual, so the two cells may have relaxed to different structures, and the energies and levels there are less sure.", "Only the nearest neighbours are listed, so longer bonds may be left out.", "Every value leaves out spin–orbit coupling, which in r²SCAN+rVV10 hardly changes the host's gap.", "The host was relaxed with its symmetry kept. On a coarser k-mesh that both codes took, VASP's gap with the supercell's PAW files differs from our DFT code's in HSE06 by +0.013 eV (+0.9%), and in DD-RSH-CAM by +0.011 eV (+0.7%).", "DD-RSH-CAM's share of exact exchange comes from the electronic permittivity in r²SCAN, and wasn't made self-consistent. Fitted to the screening in the random-phase approximation on r²SCAN's bands, its inverse range is 1.39 Å⁻¹.", "The search can still miss a lower structure. In 91 settled defects of a random sample, twelve further random starting structures at each charge that they held lowered the least energy at some Fermi level by over 0.1 eV in 11, in r²SCAN's first supercell. The median of those falls was 0.4 eV (17% of the gap), and the largest 1.9 eV. Counting unstable charges too, 27 of 424 states fell by over 0.1 eV. This record's values include no such further random structures.", "To scale any error here, 0.1 eV is 6.8% of this crystal's gap in HSE06. The tests and other runs of ours that the methods' notes cite mostly used earlier builds of the programs."], "on r²SCAN+rVV10": ["Aligned by the mean electrostatic potential, HSE06's valence-band top lies 0.29 eV below r²SCAN+rVV10's, and its conduction-band bottom 0.17 eV above r²SCAN+rVV10's, whose gap is 1.02 eV with the supercell's settings. Unless it is said below, a deep level stays put while those edges move, so its depth changes by that edge's shift.", "With r²SCAN+rVV10, VASP also relaxed the states that are stable or nearly so in a larger supercell, of 114 atoms whose images lie 13.8 Å apart, and corrected them likewise. That changed their energies by −0.58 eV at 0, −0.54 eV at −1, −0.68 eV at −2 and −0.83 eV at −3. In that cell they and the perfect crystal were last relaxed with four k-points in place of one, which by itself changed their energies by up to 0.03 eV. The results include those changes, while the structures and the relaxation that follows a capture are the first cell's. Any other charge takes the change of the nearest one that was repeated. Counting from the valence-band top, the first cell alone gave (0/−1) at 0.30 eV; (−1/−2) at 0.72 eV; (−2/−3) at 1.32 eV. A still larger cell might move (−1/−2), (−2/−3) and the formation energy by up to as much again, either way.", "At a charge of −3, it has 6 S at 2.66 Å and 4 Mo at 3.22 to 3.25 Å, where Mo had 6 S at 2.40 Å and 4 Mo at 3.17 Å. At a charge of −2, with one unpaired electron and 74% of the atoms' spin on four Mo, it has 6 S at 2.66 to 2.69 Å and 2 Mo at 3.21 Å, where Mo had 6 S at 2.40 Å and 2 Mo at 3.17 Å. At a charge of −1, it has 6 S at 2.61 to 2.81 Å, where Mo had 6 S at 2.40 Å, and lies 0.4 Å off the site. At a charge of 0, with one unpaired electron and 65% of the atoms' spin on four Mo, it has 6 S at 2.59 to 2.90 Å, where Mo had 6 S at 2.40 Å, and lies 0.6 Å off the site.", "At a charge of −1 the defect can capture an electron from the conduction-band bottom, which frees 0.89 eV. The atoms then move, by 3.5 amu^½ Å in mass-weighted distance, and give 0.16 eV to phonons, so the emission peaks at 0.73 eV. By the forces that set off that motion, the phonons' mean energy is 20 meV, and so the Huang–Rhys factor is 7.8. That makes the band 0.13 eV wide at half its height in the cold, and 0.22 eV at 300 K. The two states' parabolas cross 0.85 eV up, which is the classical barrier to capture without light. Any error in HSE06's gap passes into these energies. Stiff modes rule the phonons' mean energy, so the Huang–Rhys factor is a lower bound. In our tests of an earlier version of this method in GaN, emission peaks were 0.15 to 0.9 eV too low, or 4 to 26% of its gap.", "Each layer's mean position in its plane was held, since in a supercell one defect can make whole layers slide, as it couldn't in a large crystal. The spin isn't settled, since in the first supercell, with two unpaired electrons the charge of −1 lies only about 0.01 eV higher than with none. No sure result came of the search for a distortion that traps a hole at a charge of −3, so a lower state at a charge of −2 may have been missed.", "These numbers aren't settled, and are only for information. With the Fermi level at the valence-band top, the formation energy came out at 7.52 eV at a charge of +1.", "The chemical potentials rest on energies at 0 K in r²SCAN+rVV10, by our DFT code, of the elements, the host and any competing phases, each relaxed within its symmetry and searched for lower magnetic states in small cells. Those phases were picked from lists of known and predicted crystals by earlier calculations and learned potentials' estimates, so one may have been missed. Unmeasured cells that seem to be only the host with a little of the guest weren't counted."], "on HSE06": ["Our DFT code then relaxed the perfect cell and seven of the defect's structures in HSE06, on the same lattice but without dispersion forces. The perfect cell's atoms moved by up to 0.02 Å, which gained 0.14 eV, and the defect's structures were given the same moves beforehand. The valence-band top and the gap of 1.35 eV are HSE06's by our DFT code for the crystal's own cell, whose atoms were relaxed likewise, but on a k-mesh and with its symmetry kept. That narrowed the gap by 0.13 eV.", "At each structure's end our DFT code searched for a lower electronic state, with the net spin free. The atoms were held in that search, so it can miss a state that is lower only once they have moved. At a charge of −3 the state that counts is that search's, with opposed moments and no net spin, and lies 0.04 eV below the state with no net spin from which the search began, which is part of its gain on relaxing.", "With r²SCAN+rVV10, VASP also relaxed the states that are stable or nearly so in a larger supercell, of 114 atoms whose images lie 13.8 Å apart, and corrected them likewise. That changed their energies by −0.58 eV at 0, −0.54 eV at −1, −0.68 eV at −2 and −0.83 eV at −3. In that cell they and the perfect crystal were last relaxed with four k-points in place of one, which by itself changed their energies by up to 0.03 eV. HSE06 wasn't run in that cell, and its energies at those charges are given the same changes. A still larger cell might move a level by up to as much again, either way. Any other charge takes the change of the nearest one that was repeated.", "As the Fermi level rises through the gap, the defect's charge goes from 0 to −1, then −2, then −3. (0/−1) lies 0.20 eV above the valence-band top and 1.14 eV below the conduction-band bottom. (−1/−2) lies 0.41 eV above the valence-band top and 0.93 eV below the conduction-band bottom. (−2/−3) lies 1.05 eV above the valence-band top and 0.30 eV below the conduction-band bottom. No positive state was found to be stable in the gap (though the crossing (+1/0) lies only 0.25 eV inside the valence band).", "Counting from the valence-band top, the study from r²SCAN+rVV10's energies, in HSE06's gap of 1.48 eV on r²SCAN's structure, has (0/−1) at 0.34 eV; (−1/−2) at 0.59 eV; (−2/−3) at 1.17 eV.", "At a charge of −3, it has 6 S at 2.66 Å and 2 Mo at 3.23 Å, where Mo had 6 S at 2.39 Å and 2 Mo at 3.17 Å. At a charge of −2, with one unpaired electron and 84% of the atoms' spin on six Mo, it has 6 S at 2.66 to 2.69 Å and 2 Mo at 3.23 Å, where Mo had 6 S at 2.39 Å and 2 Mo at 3.17 Å. At a charge of −1, it has 6 S at 2.62 to 2.80 Å, where Mo had 6 S at 2.39 Å, and lies 0.4 Å off the site. At a charge of 0, with one unpaired electron and 54% of the atoms' spin on three Mo, it has 6 S at 2.60 to 2.89 Å, where Mo had 6 S at 2.39 Å, and lies 0.6 Å off the site.", "The defect's own relaxation in HSE06 gained 0.02 eV at +1, 0.02 eV at 0, 0.02 eV at −1, 0.01 eV at −2 and 0.05 eV at −3.", "At a charge of −1 the defect can capture an electron from the conduction-band bottom, which frees 0.93 eV. The atoms then move, by 3.5 amu^½ Å in mass-weighted distance, and give 0.19 eV to phonons, so the emission peaks at 0.75 eV. By the forces that set off that motion, the phonons' mean energy is 23 meV, and so the Huang–Rhys factor is 8.1. That makes the band 0.15 eV wide at half its height in the cold, and 0.24 eV at 300 K. The two states' parabolas cross 0.75 eV up, which is the classical barrier to capture without light. Any error in HSE06's gap passes into these energies. Stiff modes rule the phonons' mean energy, so the Huang–Rhys factor is a lower bound. This hybrid's light, as it's calculated here, wasn't checked against measurement.", "Each layer's mean position in its plane was held, since in a supercell one defect can make whole layers slide, as it couldn't in a large crystal. No sure result came of the search for a distortion that traps a hole at a charge of −3, so a lower state at a charge of −2 may have been missed.", "The charge −1 is stable by only 0.10 eV, which is within this method's error, so it may not be stable at all."], "on DD-RSH-CAM": ["Our DFT code then relaxed the perfect cell and seven of the defect's structures in DD-RSH-CAM, on the same lattice but without dispersion forces. The perfect cell's atoms moved by up to 0.02 Å, which gained 0.14 eV, and the defect's structures were given the same moves beforehand. The valence-band top and the gap of 1.38 eV are DD-RSH-CAM's by our DFT code for the crystal's own cell, whose atoms were relaxed likewise, but on a k-mesh and with its symmetry kept. That narrowed the gap by 0.11 eV. DD-RSH-CAM's share of exact exchange falls from 100% at short range to 8% at long range, which is the inverse of the crystal's electronic permittivity, and is half way between at 0.3 Å. Where a band edge is made of d levels whose shell isn't full, DD-RSH-CAM's gap can be far too wide: by 1 to 3 eV in the monoxides from MnO to NiO (Liu et al., 2020, J. Phys.: Condens. Matter 32, 015502). In our tests it is 0.7 eV too wide in TiO₂, whose shell is empty, and in LiCoO₂, whose cobalt has no moment, it is 6.5 eV where HSE06 gives 4.2.", "At each structure's end our DFT code searched for a lower electronic state, with the net spin free. The atoms were held in that search, so it can miss a state that is lower only once they have moved. At a charge of −3 the state that counts is that search's, with opposed moments and no net spin, and lies 0.04 eV below the state with no net spin from which the search began, which is part of its gain on relaxing.", "With r²SCAN+rVV10, VASP also relaxed the states that are stable or nearly so in a larger supercell, of 114 atoms whose images lie 13.8 Å apart, and corrected them likewise. That changed their energies by −0.58 eV at 0, −0.54 eV at −1, −0.68 eV at −2 and −0.83 eV at −3. In that cell they and the perfect crystal were last relaxed with four k-points in place of one, which by itself changed their energies by up to 0.03 eV. DD-RSH-CAM wasn't run in that cell, and its energies at those charges are given the same changes. A still larger cell might move a level by up to as much again, either way. Any other charge takes the change of the nearest one that was repeated.", "As the Fermi level rises through the gap, the defect's charge goes from 0 to −1, then −2, then −3. (0/−1) lies 0.25 eV above the valence-band top and 1.13 eV below the conduction-band bottom. (−1/−2) lies 0.44 eV above the valence-band top and 0.94 eV below the conduction-band bottom. (−2/−3) lies 1.06 eV above the valence-band top and 0.31 eV below the conduction-band bottom. No positive state was found to be stable in the gap (though the crossing (+1/0) lies only 0.20 eV inside the valence band).", "Counting from the valence-band top, the study from r²SCAN+rVV10's energies, in HSE06's gap of 1.5 eV, has (0/−1) at 0.34 eV; (−1/−2) at 0.59 eV; (−2/−3) at 1.17 eV. That puts (0/−1) 1.14 eV, (−1/−2) 0.89 eV and (−2/−3) 0.30 eV below HSE06's conduction-band bottom.", "At a charge of −3, it has 6 S at 2.67 Å and 2 Mo at 3.23 Å, where Mo had 6 S at 2.39 Å and 2 Mo at 3.17 Å. At a charge of −2, with one unpaired electron and 84% of the atoms' spin on six Mo, it has 6 S at 2.67 to 2.69 Å and 4 Mo at 3.22 to 3.26 Å, where Mo had 6 S at 2.39 Å and 4 Mo at 3.17 Å. At a charge of −1, it has 6 S at 2.62 to 2.81 Å, where Mo had 6 S at 2.39 Å, and lies 0.4 Å off the site. At a charge of 0, with one unpaired electron and 53% of the atoms' spin on three Mo, it has 6 S at 2.60 to 2.90 Å, where Mo had 6 S at 2.39 Å, and lies 0.6 Å off the site.", "The defect's own relaxation in DD-RSH-CAM gained 0.02 eV at +1, 0.01 eV at 0, 0.02 eV at −1, 0.02 eV at −2 and 0.05 eV at −3.", "At a charge of −1 the defect can capture an electron from the conduction-band bottom, which frees 0.94 eV. The atoms then move, by 3.5 amu^½ Å in mass-weighted distance, and give 0.17 eV to phonons, so the emission peaks at 0.77 eV. By the forces that set off that motion, the phonons' mean energy is 23 meV, and so the Huang–Rhys factor is 7.5. That makes the band 0.15 eV wide at half its height in the cold, and 0.23 eV at 300 K. The two states' parabolas cross 0.85 eV up, which is the classical barrier to capture without light. Any error in DD-RSH-CAM's gap passes into these energies. Stiff modes rule the phonons' mean energy, so the Huang–Rhys factor is a lower bound. This hybrid's light, as it's calculated here, wasn't checked against measurement.", "Each layer's mean position in its plane was held, since in a supercell one defect can make whole layers slide, as it couldn't in a large crystal. No sure result came of the search for a distortion that traps a hole at a charge of −3, so a lower state at a charge of −2 may have been missed.", "The charge −1 is stable by only 0.10 eV, which is within this method's error, so it may not be stable at all."]}, "run_times": ["HSE06 single point, with a search for lower states, in our DFT code (54 atoms): 192 s on 8 vCPUs (AMD EPYC).", "HSE06 relaxation, with a search for lower states, in our DFT code (54 atoms): 106 s on 8 vCPUs (AMD EPYC).", "HSE06 band edges of the host in our DFT code (6 atoms): 6 s on 16 vCPUs (AMD EPYC).", "HSE06 relaxation of the host's own cell in our DFT code (6 atoms): 13 s on 8 vCPUs (AMD EPYC).", "HSE06 band edges of the host in our DFT code (6 atoms): 16 s on 8 vCPUs (Intel Xeon).", "HSE06 relaxation, with a search for lower states, in our DFT code, 7 runs (54 atoms): 17 to 32 s each on one H200.", "DD-RSH-CAM single point, with a search for lower states, in our DFT code (54 atoms): 242 s on 8 vCPUs (AMD EPYC).", "DD-RSH-CAM relaxation, with a search for lower states, in our DFT code (54 atoms): 112 s on 8 vCPUs (AMD EPYC).", "DD-RSH-CAM band edges of the host in our DFT code (6 atoms): 6 s on 16 vCPUs (AMD EPYC).", "DD-RSH-CAM relaxation of the host's own cell in our DFT code (6 atoms): 11 s on 8 vCPUs (AMD EPYC).", "DD-RSH-CAM band edges of the host in our DFT code (6 atoms): 17 s on 8 vCPUs (Intel Xeon).", "DD-RSH-CAM relaxation, with a search for lower states, in our DFT code, 7 runs (54 atoms): 25 to 51 s each on one H200.", "HSE06 single point, with a search for lower states, in our DFT code (54 atoms): 14 s on one H200.", "DD-RSH-CAM single point, with a search for lower states, in our DFT code (54 atoms): 22 s on one H200.", "HSE06 single point of a reference in our DFT code, 2 runs (1 atoms): 9 to 11 s each on 8 vCPUs (AMD EPYC).", "r²SCAN+rVV10 single point, with a search for lower states, in our DFT code, 5 runs (54 atoms): 63 to 175 s each on 8 vCPUs (AMD EPYC).", "r²SCAN+rVV10 single point of a reference in our DFT code, 2 runs (1 atoms): 4 to 5 s each on 8 vCPUs (AMD EPYC).", "G₀W₀ of the host in our DFT code (6 atoms): 5 s on 32 vCPUs (AMD EPYC).", "G₀W₀ of a doped supercell in our DFT code, 2 runs (54 atoms): 61 to 65 s each on 16 vCPUs (AMD EPYC)."]}